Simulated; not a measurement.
{"formula": "C12H5Cl2N5O7", "space_group": "P-1", "property": "relaxed structure and formation energy", "method": {"name": "r²SCAN+rVV10", "program": "dft", "known_error": "On molecular and organic crystals with hydrogen in our tests, none with a Hubbard U, it put 14 formation energies 0.1 eV per atom below their measured enthalpies, and made volumes 5% too small, on average. Its competing phases and elements may have used any of our builds. Put on one zero, their energies agreed within 0.13 meV per atom in nine of ten, but about one magnetic run in fifty ended in another state."}, "notes": ["The hull is built from a list of measured and predicted phases of these elements, in the same method. Most of those were relaxed by a learned potential and then loosely by DFT, which in a few left the potential's cell as it was.", "The cohesive energy is relative to free atoms, and not to free molecules.", "An organic compound can lie far above the hull and still keep, since its bonds change only over high barriers.", "The groups are judged by their atoms' distances, and leave out bonds to metals.", "A label such as C1 counts that element's sites, in the structure's order.", "The formation energy is relative to graphite, H₂ molecules, O₂ molecules, N₂ molecules and Cl₂ molecules.", "Our list of phases has no other structure of this formula, so none was compared.", "In a crystal of molecules, the gap in r²SCAN+rVV10 was typically 35 to 45% narrower than by G₀W₀ in our tests."], "structure": {"cell": {"a": 8.087, "b": 8.271, "c": 12.363, "alpha": 93.66, "beta": 101.22, "gamma": 120.32}, "sites": [["C", "2i", 0.1049, 0.2367, 0.0921], ["C", "2i", 0.1378, 0.3063, 0.9944], ["C", "2i", 0.2055, 0.1519, 0.1383], ["C", "2i", 0.23, 0.7946, 0.5798], ["C", "2i", 0.2341, 0.6956, 0.4864], ["C", "2i", 0.2418, 0.9676, 0.5772], ["C", "2i", 0.2392, 0.7685, 0.3888], ["C", "2i", 0.2519, 0.0379, 0.4785], ["C", "2i", 0.2447, 0.9391, 0.3787], ["C", "2i", 0.2661, 0.2874, 0.9414], ["C", "2i", 0.3421, 0.1402, 0.0917], ["C", "2i", 0.3691, 0.206, 0.9927], ["H", "2i", 0.0026, 0.248, 0.132], ["H", "2i", 0.0615, 0.3735, 0.9574], ["H", "2i", 0.2459, 0.0492, 0.6507], ["H", "2i", 0.2329, 0.5643, 0.4892], ["H", "2i", 0.4225, 0.0778, 0.1302], ["O", "2i", 0.0393, 0.0855, 0.2769], ["O", "2i", 0.1268, 0.6276, 0.201], ["O", "2i", 0.2103, 0.2787, 0.5441], ["O", "2i", 0.3376, 0.7838, 0.9874], ["O", "2i", 0.393, 0.3305, 0.4276], ["O", "2i", 0.3538, 0.6006, 0.3094], ["O", "2i", 0.4708, 0.1365, 0.8442], ["N", "2i", 0.1656, 0.0752, 0.2387], ["N", "2i", 0.2401, 0.6578, 0.2916], ["N", "2i", 0.2871, 0.2302, 0.4835], ["N", "2i", 0.2657, 0.0025, 0.2785], ["N", "2i", 0.4885, 0.8139, 0.0543], ["Cl", "2i", 0.2131, 0.7003, 0.7002], ["Cl", "2i", 0.2989, 0.3723, 0.8197]], "relaxed_in": "r²SCAN+rVV10", "before_relaxation": {"source": "a measured one from the Crystallography Open Database", "space_group": "P-1", "cell": {"a": 8.242, "b": 8.281, "c": 12.471, "alpha": 93.37, "beta": 101.59, "gamma": 118.22}, "sites": [["C", "2i", 0.1029, 0.2315, 0.0938], ["C", "2i", 0.1325, 0.3017, 0.9974], ["C", "2i", 0.207, 0.152, 0.1407], ["C", "2i", 0.2299, 0.7928, 0.5799], ["C", "2i", 0.2385, 0.7004, 0.4877], ["C", "2i", 0.2384, 0.9634, 0.5794], ["C", "2i", 0.2494, 0.7788, 0.3933], ["C", "2i", 0.2536, 0.04, 0.4837], ["C", "2i", 0.256, 0.9492, 0.3861], ["C", "2i", 0.26, 0.2866, 0.9462], ["C", "2i", 0.3398, 0.1405, 0.0953], ["C", "2i", 0.3634, 0.2049, 0.9969], ["H", "2i", 0.0118, 0.2381, 0.1273], ["H", "2i", 0.0646, 0.3609, 0.966], ["H", "2i", 0.2338, 0.027, 0.6437], ["H", "2i", 0.237, 0.5851, 0.4892], ["H", "2i", 0.4139, 0.0895, 0.1306], ["O", "2i", 0.0385, 0.0729, 0.2751], ["O", "2i", 0.1406, 0.6458, 0.2068], ["O", "2i", 0.1984, 0.2694, 0.5515], ["O", "2i", 0.346, 0.7788, 0.9873], ["O", "2i", 0.3703, 0.3288, 0.4329], ["O", "2i", 0.3698, 0.6203, 0.3099], ["O", "2i", 0.4566, 0.1263, 0.8484], ["N", "2i", 0.1725, 0.0764, 0.2422], ["N", "2i", 0.2539, 0.6743, 0.2954], ["N", "2i", 0.2751, 0.2269, 0.4895], ["N", "2i", 0.2855, 0.02, 0.2871], ["N", "2i", 0.4975, 0.8143, 0.0516], ["Cl", "2i", 0.2064, 0.6924, 0.6975], ["Cl", "2i", 0.2937, 0.3747, 0.8264]]}}, "values": {"formation_energy_eV_per_atom": -0.029, "energy_above_hull_meV_per_atom": 626, "cohesive_energy_eV_per_atom": 4.89, "band_gap_eV": 2.29, "gap_is_direct": false, "least_direct_gap_eV": 2.32, "density_g_per_cm3": 1.94, "volume_Å3_per_atom": 11.09, "magnetic_order": "none", "covalent_groups_of_non_metals_per_formula_unit": {"C12H5Cl2N5O7": 1}, "dimensions_of_bonding": 0, "is_polar": false, "nearest_neighbours_Å": {"C–H": 1.08, "O–N": 1.22, "N–N": 1.28, "C–C": 1.38, "C–Cl": 1.71}, "neighbours": {"C1, C2, C5, C6 and C11": "1 H at 1.08 Å and 2 C at 1.38 to 1.39 Å (C–C–C 118 to 121°)", "C3, C7, C8, C9 and C12": "2 C at 1.38 to 1.41 Å and 1 N at 1.38 to 1.47 Å", "C4 and C10": "2 C at 1.39 to 1.40 Å (118 to 121° apart) and 1 Cl at 1.71 to 1.72 Å", "H1, H2, H3, H4 and H5": "1 C at 1.08 Å", "O1, O2, O3, O4, O5, O6 and O7": "1 N at 1.22 to 1.24 Å", "N1": "1 O at 1.24 Å, 1 N at 1.28 Å (O–N–N 127°) and 1 C at 1.45 Å", "N2, N3 and N5": "2 O at 1.22 to 1.23 Å (125° apart) and 1 C at 1.46 to 1.47 Å", "N4": "1 N at 1.28 Å and 1 C at 1.38 Å (N–N–C 118°)", "Cl1 and Cl2": "1 C at 1.71 to 1.72 Å"}, "lowest_mixture_of_other_formulas": [{"formula": "CO2", "space_group": "Pa-3", "share_of_atoms": 0.339, "formation_energy_eV_per_atom": -1.384, "structure_is_from": "the Materials Project"}, {"formula": "C", "share_of_atoms": 0.266}, {"formula": "NH4Cl", "space_group": "P-43m", "share_of_atoms": 0.242, "formation_energy_eV_per_atom": -0.706, "structure_is_from": "the Materials Project"}, {"formula": "N2", "space_group": "P4_2/mnm", "share_of_atoms": 0.121, "formation_energy_eV_per_atom": -0.047, "structure_is_from": "the Materials Project"}, {"formula": "C2Cl6", "space_group": "Pnma", "share_of_atoms": 0.032, "formation_energy_eV_per_atom": -0.301, "structure_is_from": "the Materials Project"}], "energy_above_that_mixture_meV_per_atom": 626}, "measured": ["Measured at 173 K: a = 8.242 Å, b = 8.281 Å, c = 12.471 Å, α = 93.37°, β = 101.59° and γ = 118.22° (Zeitschrift für Kristallographie - New Crystal Structures, 2018; COD 8106340). The relaxed volume is 4.9% smaller. In the measured cell, the relaxed fractional coordinates put every atom within 0.21 Å of its measured place."], "notes_on_the_results": {"notes": ["DFT reaches this structure both by itself and after a learned potential has taken the relaxation's first steps. No distortion of lower symmetry was looked for, except any that an order of spins or orbitals brings, so the crystal may be unstable against one.", "The strongest bonds, judged by their lengths, form separate C₁₂H₅O₇N₅Cl₂ groups, and the shortest contact between those is H–O at 2.23 Å. Between atoms other than H it is O–O at 2.70 Å.", "No moments survive from a start with parallel spins.", "The band gap is indirect, from a point near k = (0.13, −0.42, 0.21) to the zone-boundary point k = (−0.5, 0.5, 0.5). The least direct gap lies at the zone-boundary point k = (0.5, −0.5, 0). Here k is in the reciprocal axes of the conventional cell."]}, "run_times": {"relaxation_and_ground_state": ["The learned potential PET-MAD, first guess at the structure, which DFT may not use (62 atoms): 54 s on 4 vCPUs (AMD EPYC).", "r²SCAN+rVV10 single point, 2 runs (62 atoms, 18 k-points, spin-polarised): 22 to 28 s each on 16 vCPUs (Intel Xeon).", "r²SCAN+rVV10 relaxation, 4 runs (62 atoms): from 21 s (75 k-points, 2 steps) to 79 s (18 k-points, 14 steps) on 16 vCPUs, summing to 3.0 min.", "r²SCAN+rVV10 single point with band energies, 3 runs (62 atoms, 18 k-points): from 16 s (bands at 30 k-points) to 64 s (bands at 96 k-points) on 16 vCPUs (Intel Xeon), summing to 2.0 min.", "Together these used 99 vCPU-minutes."]}}